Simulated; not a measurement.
{"formula": "BaAu2In", "space_group": "P6_3/mmc", "property": "relaxed structure and formation energy", "method": {"name": "r²SCAN", "program": "dft", "known_error": "On alloys and other crystals with few anions or none in our tests, it missed measured formation enthalpies by 0.05 eV per atom and volumes by 1.5% on average. Its competing phases and elements may have used any of our builds. Put on one zero, their energies agreed within 0.13 meV per atom in nine of ten, but about one magnetic run in fifty ended in another state."}, "notes": ["A learned potential took the relaxation's first steps, and DFT finished it. No distortion of lower symmetry was looked for, except any that an order of spins or orbitals brings, so the crystal may be unstable against one.", "The values with spin–orbit coupling rest on a further run, with no atom moved. All the others leave it out.", "The hull is built from a list of measured and predicted phases of these elements, in the same method. Most of those were relaxed by a learned potential and then loosely by DFT, which in a few left the potential's cell as it was.", "In our tests the cohesive energies of 22 transition metals missed by 0.4 eV per atom on average, and a compound carries its elements' errors in proportion.", "The states at the Fermi level are averaged over about 0.1 eV.", "The formation energy is relative to bcc Ba, fcc Au and tetragonal In."], "values": {"formation_energy_eV_per_atom": -0.637, "energy_above_hull_meV_per_atom": 80, "cohesive_energy_eV_per_atom": 3.46, "band_gap_eV": 0.0, "states_at_fermi_level_per_eV_per_atom": 0.51, "unenhanced_sommerfeld_coefficient_mJ_per_K2_per_mol_of_atoms": 1.21, "density_g_per_cm3": 9.65, "volume_Å3_per_atom": 27.8, "magnetic_order": "none", "formation_energy_with_spin_orbit_eV_per_atom": -0.637, "band_gap_with_spin_orbit_eV": 0.0, "states_at_fermi_level_with_spin_orbit_per_eV_per_atom": 0.49, "dimensions_of_bonding": 3, "is_polar": false, "nearest_neighbours_Å": {"Au–In": 2.84, "Ba–Au": 3.42}, "neighbours": {"Ba": "8 Au (2 at 3.42 and 6 at 3.52 Å) and 6 In at 3.93 Å", "Au": "3 In at 2.84 Å, 3 Au at 3.03 Å and 4 Ba (1 at 3.42 and 3 at 3.52 Å)", "In": "6 Au at 2.84 Å and 6 Ba at 3.93 Å [distorted icosahedron]"}, "lowest_mixture_of_other_formulas": [{"formula": "BaAu2In2", "space_group": "Pnma", "share_of_atoms": 0.625, "formation_energy_eV_per_atom": -0.658, "structure_is_from": "the Materials Project"}, {"formula": "BaAu2", "space_group": "P6/mmm", "share_of_atoms": 0.375, "formation_energy_eV_per_atom": -0.816, "structure_is_from": "the Materials Project"}], "energy_above_that_mixture_meV_per_atom": 80}, "structure": {"cell": {"a": 4.79, "c": 11.191}, "sites": [["Ba", "2c", "1/3", "2/3", 0.25], ["Au", "4f", "1/3", "2/3", 0.5558], ["In", "2a", 0, 0, 0]], "relaxed_in": "r²SCAN", "before_relaxation": {"source": "a calculated one from the Alexandria database", "space_group": "P6_3/mmc", "cell": {"a": 4.849, "c": 11.19}, "sites": [["Ba", "2c", "1/3", "2/3", 0.25], ["Au", "4f", "1/3", "2/3", 0.56], ["In", "2a", 0, 0, 0]]}}, "notes_on_the_results": {"notes": ["Another structure of this formula, one from Alexandria in space group Pnma, lies 37 meV per atom below the crystal. That structure has a formation energy of −0.675 eV per atom and 26.8 Å³ per atom, and is listed with 16 atoms in its primitive cell. On its own mesh of k-points, that structure's gap is zero in r²SCAN.", "No lower state came from starting with parallel spins."]}, "run_times": {"relaxation_and_ground_state": ["The learned potential PET-MAD, first guess at the structure, which DFT may not use (8 atoms): 12 s on 4 vCPUs (AMD EPYC).", "r²SCAN single point, 5 runs (8 atoms): from 5 s (256 k-points, light settings) to 9 s (50 k-points, spin-polarised) on 4 vCPUs (AMD EPYC), summing to 38 s.", "r²SCAN relaxation (8 atoms, 256 k-points, 5 steps): 10 s on 4 vCPUs (AMD EPYC).", "r²SCAN single point with band energies (8 atoms, 256 k-points, bands at 104 k-points): 14 s on 4 vCPUs (AMD EPYC).", "r²SCAN single point with density of states (8 atoms, 108 k-points, 864-point k-mesh for the density of states): 8 s on 4 vCPUs (AMD EPYC).", "r²SCAN+SOC single point with density of states (8 atoms, 108 k-points, 864-point k-mesh for the density of states): 11 s on 16 vCPUs (AMD EPYC).", "Together these used 8.4 vCPU-minutes."]}}